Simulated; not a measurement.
{"formula": "KInSe2", "space_group": "C2/c", "property": "a calculation that gave no result", "of": "a U for most anions' p and metals' d shells, and the gap", "method": {"name": "ACBN0, starting from the crystal as relaxed in r²SCAN+rVV10", "program": "Octopus 16.4", "in_general": "ACBN0 gives most anions' p shells and most metals' filled or filling d shells a U, from their Hartree–Fock energy, self-consistently in PBEsol without spin–orbit coupling. Its orbitals aren't orthogonalised, which can change gaps by 1 eV. A magnet starts from its ground state's order, and its orbitals' states aren't searched. On 67 crystals, four magnetic, our tests missed measured gaps by 0.5 eV on average, and by up to 2.4. Our own scripts read the gaps from them."}, "notes": ["Its times may leave out other runs that it had begun."], "structure": {"cell": {"a": 11.438, "b": 11.441, "c": 15.463, "beta": 98.7}, "sites": [["K", "8f", 0.0174, 0.1684, 0.3853], ["K", "8f", 0.232, 0.416, 0.1218], ["In", "8f", 0.1019, 0.1977, 0.6515], ["In", "8f", 0.146, 0.4461, 0.8425], ["Se", "4e", 0, 0.4131, 0.25], ["Se", "4e", 0, 0.9402, 0.25], ["Se", "8f", 0.0587, 0.3107, 0.9495], ["Se", "8f", 0.1989, 0.0599, 0.5505], ["Se", "8f", 0.238, 0.1737, 0.2596]], "relaxed_in": "r²SCAN+rVV10", "starting_structure": "a measured one from the Crystallography Open Database"}, "notes_on_the_results": {"notes": ["The calculation was stopped at our limit on time or memory, which doesn't show that ACBN0 fails here."]}, "run_times": {"this_calculation": ["Octopus, PBEsol ACBN0 self-consistent DFT+U ground state, unfinished (32 atoms, 2×2×2 k-mesh, 48×68×92 real-space grid): 5.8 h on 32 vCPUs (Intel Xeon)."]}}